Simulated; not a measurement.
{"formula": "CuGeSbO5", "space_group": "C2/c", "property": "effective masses", "method": {"name": "r²SCAN without spin–orbit coupling or phonons, as the bare bands' conductivity masses, averaged over each edge's carriers at 300 K", "program": "The DFT code and BoltzTraP2 26.3.1", "known_error": "Our tests don't cover masses that fail their checks, or that are from a gap under 0.1 eV."}, "notes": ["Carrier masses, by BoltzTraP2 on the DFT code's bands in r²SCAN without spin–orbit coupling, whose gap is 0.07 eV. They are averaged over the carriers in all of a band edge's valleys at 300 K, with one relaxation time. Below, k is in the reciprocal axes of the conventional cell. The figures in these notes are only a guide, and aren't given as values.", "The remaining notes are on the crystal's structure and ground state.", "r²SCAN binds monovalent Cu in oxides too weakly against divalent Cu and the metal, by about 0.1 eV for each Cu atom in our test against measurement. So it makes Cu₂O unstable against CuO and Cu, though the real one is stable.", "r²SCAN puts Cu's and Ag's filled d levels too high, so such a compound's gap is typically 0.8 to 1.5 eV too narrow, and can close."], "caution": "Some of these results are doubtful; see the notes after them.", "values": {"electron_mass_mₑ": null, "hole_mass_mₑ": null}, "structure": {"cell": {"a": 6.121, "b": 9.282, "c": 7.301, "beta": 113.44}, "sites": [["Cu", "4e", 0, 0.3143, 0.25], ["Ge", "4e", 0, 0.7017, 0.25], ["Sb", "4a", 0, 0, 0], ["O", "4e", 0, 0.0811, 0.25], ["O", "8f", 0.1543, 0.1835, 0.6435], ["O", "8f", 0.1876, 0.4085, 0.9419]], "relaxed_in": "r²SCAN", "starting_structure": "a calculated one from the Alexandria database"}, "ground_state": {"method": "r²SCAN", "program": "dft", "energy_above_hull_meV_per_atom": 86, "magnetic_order": "none"}, "notes_on_the_results": {"notes": ["Electrons, whose edge lies at a point near k = (0, 0.22, 0): 0.93 mₑ at 3° from the normal to the bc plane, 1.40 along b and 1.82 at 3° from c, with a harmonic mean of 1.28. Their density-of-states mass, with all bands and valleys, is 2.52 mₑ. At the edge's own wavevector, the next band lies 2.69 eV higher. Among the states within 0.1 eV of the edge, that vertical distance falls to about 2.07 eV.", "Holes, whose edge lies at a point near k = (0.33, 0, 0.26): 3.38 mₑ along b, 4.25 at 14° from [101] and 9.53 at 4° from [10−1], with a harmonic mean of 4.72. Their density-of-states mass, with all bands and valleys, is 8.20 mₑ. At the edge's own wavevector, the next band lies 0.26 eV lower. Among the states within 0.1 eV of the edge, that vertical distance falls to zero.", "With a gap under 0.1 eV the masses are unsure, since a slight error in the levels could close it, or change a light mass greatly."]}, "run_times": {"this_property": ["r²SCAN single point with band energies, 6 runs (16 atoms, 294 k-points): from 9 s (bands at 1 k-point) to 54 s (bands at 320 k-points) on 16 vCPUs (AMD EPYC), summing to 2.2 min.", "BoltzTraP2, band interpolation and Boltzmann transport (16 atoms, 3 bands, 604 irreducible k-points): 6 s on 4 vCPUs (AMD EPYC).", "Together these used 36 vCPU-minutes."]}}